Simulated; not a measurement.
{"formula": "Sc5ZrRu4", "space_group": "P4/mmm", "property": "magnetic ground state among collinear orders", "method": {"name": "r²SCAN", "program": "dft", "known_error": "On metals with no moment on V to Ni or in an f shell in our tests, it told rightly whether a magnet has a net moment or is an antiferromagnet in 4 of 7, gave moments to 7 of 18 that have no magnetic order, and made weak magnets' moments several times too large. Its competing phases and elements may have used any of our builds. Put on one zero, their energies agreed within 0.13 meV per atom in nine of ten, but about one magnetic run in fifty ended in another state."}, "notes": ["The moments are spins alone, and a site's is that within a sphere whose radius is about 0.4 of its atom's shortest bond."], "caution": "Some of these results are doubtful; see the notes after them.", "structure": {"cell": {"a": 3.205, "c": 17.447}, "sites": [["Sc", "1a", 0, 0, 0], ["Sc", "2g", 0, 0, 0.1815], ["Sc", "2g", 0, 0, 0.3605], ["Zr", "1d", 0.5, 0.5, 0.5], ["Ru", "2h", 0.5, 0.5, 0.092], ["Ru", "2h", 0.5, 0.5, 0.2774]], "relaxed_in": "r²SCAN", "starting_structure": "a calculated one from the Alexandria database"}, "values": {"magnetic_order": "ferromagnetic", "kind_of_order_is_decided_in_this_method": false, "net_moment_μB_per_formula_unit": 0.73, "magnetisation_T": 0.048, "site_moments_μB": {"Zr": 0.41}, "spin_polarisation_at_fermi_level_percent": -8, "list_of_orders": [{"order": "parallel spins", "energy_meV_per_magnetic_atom": 0}, {"order": "no moments", "energy_meV_per_magnetic_atom": 0.6}, {"order": "spins opposed in half of the Zr–Zr pairs at 3.21 Å and none at 17.45 Å", "energy_meV_per_magnetic_atom": 3.4}, {"order": "spins opposed in none of the Zr–Zr pairs at 3.21 Å and all at 17.45 Å (0.3 μB on Zr)", "energy_meV_per_magnetic_atom": 8.2}]}, "ground_state": {"method": "r²SCAN", "program": "dft", "energy_above_hull_meV_per_atom": 117}, "notes_on_the_results": {"notes": ["By their coarse meshes of k-points, the list's energies can be several meV off.", "The polarisation is averaged over about 0.1 eV, and is negative since it favours the minority spin.", "The magnetic order is undecided, since the lowest states are too close to rank with confidence. One of them has opposed spins and no net moment, and the values are for another. DFT often gives a metal weak moments that the real one lacks, so this one's may not be real.", "This is the lowest state found from eight collinear starts. The list's distances and energies, per Zr, are from rougher runs with fewer k-points, on the structure relaxed from parallel spins. With the two compared states relaxed and with the full k-points, the best other state (spins opposed in half of the pairs at 3.21 Å and none at 17.45 Å) lies 2.1 meV per Zr higher."]}}